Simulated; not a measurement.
{"formula": "Sr6N2Po3", "space_group": "I4/mmm", "property": "electric field gradients and quadrupole couplings", "method": {"name": "r²SCAN+rVV10", "program": "dft", "known_error": "In our tests on 74 crystals, 83 quadrupole couplings of various elements lay typically 10% from the measured ones, and within 25% four times in five, though small ones can be far off."}, "notes": ["The gradients are for atoms at rest. Vzz is the tensor's principal value of largest size. A coupling is the size of eQVzz/h, for the isotope's tabulated quadrupole moment Q (Stone, IAEA, INDC(NDS)-0833, 2021). A site's number counts its element's sites in the structure's order.", "Spin–orbit coupling is left out, which can move the gradients at and beside Po. In our tests it moved some heavy elements' by next to nothing, and Bi's in Bi₂Se₃ by over half.", "We haven't compared a gradient at Po1 and Po2 with measurement, so the known error doesn't cover it.", "The remaining notes are on the crystal's structure and ground state.", "Nearly all the compounds of Po from which the hull is built are copies of like elements' compounds, so a missing competing phase is likelier than usual.", "With spin–orbit coupling a gap in r²SCAN+rVV10 is usually too narrow, so it needn't be nearer the real one than the gap without."], "caution": "The crystal's structure or ground state is in some doubt; see the notes after the results.", "values": {"sites": {"Sr1": {"Vzz_1e21_V_per_m2": -12.2, "asymmetry": 0.0, "isotope": "87Sr", "quadrupole_coupling_size_MHz": 89.8, "highest_NQR_line_MHz": 15.0}, "Sr2": {"Vzz_1e21_V_per_m2": -19.0, "asymmetry": 0.28, "isotope": "87Sr", "quadrupole_coupling_size_MHz": 140, "highest_NQR_line_MHz": 23.2}, "N": {"Vzz_1e21_V_per_m2": -0.22, "asymmetry": 0.0, "Vzz_axis": "along c (towards a neighbouring Sr)", "isotope": "14N", "quadrupole_coupling_size_MHz": 0.11, "highest_NQR_line_MHz": 0.082}, "Po1": {"Vzz_1e21_V_per_m2": 20.5, "asymmetry": 0.0}, "Po2": {"Vzz_1e21_V_per_m2": 3.8, "asymmetry": 0.0}}}, "structure": {"cell": {"a": 5.062, "c": 27.248}, "sites": [["Sr", "4e", 0, 0, 0.3092], ["Sr", "8g", 0, 0.5, 0.086], ["N", "4e", 0, 0, 0.3954], ["Po", "2a", 0, 0, 0], ["Po", "4e", 0, 0, 0.1801]], "relaxed_in": "r²SCAN+rVV10", "starting_structure": "a guess, made by putting other elements into another crystal's structure, with its cell estimated from like compounds, by learned potentials and a fit to DFT's volumes"}, "ground_state": {"method": "r²SCAN+rVV10", "program": "dft", "energy_above_hull_meV_per_atom": 0, "magnetic_order": "none"}, "notes_on_the_results": {"notes": ["By Löwdin's projections, N's p orbital along the axis of Vzz holds 1.42 electrons, and the two across it 1.41 each on average. These counts move charge from anions to cations, so they compare only between sites with like neighbours, and to about 0.03 electron. In our tests an imbalance of under 0.2 electron followed the gradient poorly.", "The remaining notes are on the crystal's structure and ground state.", "Spin–orbit coupling narrows the gap in r²SCAN+rVV10 little, if at all. In our tests on such compounds of Pb, Bi or Po, that gap was typically 20 to 30% narrower than HSE06's, which may itself be too wide."]}, "run_times": {"this_property": ["r²SCAN+rVV10 single point with electric field gradients (11 atoms, 128 k-points): 24 s on 4 vCPUs (Intel Xeon).", "r²SCAN+rVV10 single point (11 atoms, 128 k-points): 61 s on 4 vCPUs (Intel Xeon).", "Together these used 5.7 vCPU-minutes."]}}